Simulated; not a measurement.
{"material": "amorphous HfO₂", "defect": "Lu in place of Hf", "method": "These results are calculated by density functional theory, in the hybrid HSE06 unless a key names another functional. The film is modelled by 6 periodic cells, with no surface, which were chosen from 12 for a low energy and a wide gap. First the learned potential PET-MAD-S 1.6 quenched them from the melt at about 70 K/ps, with springs to keep hot anions from pairing. r²SCAN then aged each by keeping whichever of over 100 local disturbances lowered it, and r²SCAN+rVV10 relaxed it to zero stress. Plain r²SCAN then relaxed its atoms once more. Each site is a random Hf atom of a cell. The film only relaxes about the defect, and isn't melted or annealed with it, so an impurity that was there during growth may be bonded otherwise. Our plane-wave PAW DFT code relaxed each charge at fixed volume and spin, first in r²SCAN (500 eV) from distorted starts and from the neighbouring charges' structures, and then in HSE06 (450 eV) from the best of those, at Γ. Spin–orbit coupling and zero-point motion are left out. Charged cells have Kumagai and Oba's correction, and vertical levels that of Gake et al., both in our own code, with the film's dielectric constants from perturbation theory in r²SCAN, at Γ in one to three of its cells.", "known_error": "In our tests, mostly on vacancies, H and main-group guests in oxides and nitrides, a site's thermodynamic level in HSE06 moved by 0.05 eV in VASP at the same structures (root mean square), by 0.2 in a cell four times as large, and by 0.2 with 60% more starts, which moved a mean of six sites by 0.1. Most hardly moved, and a few by 1 eV or more. Those starts moved HSE06's vertical levels by 0.4 eV, and formation energies in both HSE06 and r²SCAN by 0.2, apart from two sites in Si₃N₄. Where we compared them, HSE06's gaps of such cells lay from about 1.5 eV under measured ones (SiO₂ and AlN) to about 1 over (Nb₂O₅), so whether a level near an edge is in a real film's gap isn't settled.", "check_against_measurements": "In HSE06, eleven vertical levels in amorphous oxides were 0.9 eV from measured absorption, photoemission and detrapping energies (root mean square), which misses our bar of 0.6, though an absorption also has the attraction that these leave out. The error in a change was 1.2 eV, against 2.1 for predicting none. HSE06's thermodynamic levels in two silicate glasses failed against redox potentials in melts: under 80% of pairs were in order, and changes were worse than predicting none. A melt compensates each charge and these cells don't, and the errors follow the defect's charge, by about 1 eV for each unit.", "definitions": "A level is the Fermi level at which two relaxed charges are equal in energy, whatever barrier lies between them. A vertical level keeps the atoms of its first charge, and has no attraction between electron and hole. Each method's edges are its own highest filled and lowest empty levels of the same cell with nothing added. They can be tail states, and they and the film's own traps can lie on the miscoordinated atoms that a fast quench leaves. U is the level at which a charge gains an electron less that at which it loses one. It is given only at sites where every carrier is on or beside the defect, and the spin on the Lu changes in both steps with no bond between anions made or broken, so its mean needn't be the difference of the mean levels. A carrier counts as spread if under about half of it lies in a sphere of 15 atoms' volume. So small a cell can't hold a shallow, hydrogen-like state. A state with no unpaired electron is spin-restricted. Each method has its own state of each charge, which is the lowest that it found, except that one with a spread carrier has to be 0.7 eV lower to count, and one with a carrier trapped elsewhere 0.5 eV. Charges that weren't tried can be lower, as the film itself can trap further carriers. A bond is any contact within 0.45 Å of the covalent radii's sum that no third atom bridges at over 80°. Formation energies have the Fermi level at the method's own valence edge, and exchange atoms with hcp Lu and hcp Hf. They leave out what the glass itself gained, where undoing the defect shows a gain. If the Lu held all the change, its formal valence would be the charge plus 4. An atom's spin or share is that in its Voronoi cell.", "charges_tried": ["0", "−1"], "site": "2 of 6", "place_angstrom": [9.97, 4.2, 0.06], "bonds_of_the_Hf_that_was_there_in_r2scan": "O at 1.90, O at 2.02, O at 2.04, O at 2.06, O at 2.32, O at 2.38 Å", "the_host_cells_atoms_by_number_of_bonds_in_r2scan": {"Hf": {"6": 9, "7": 20, "8": 6, "9": 1}, "O": {"2": 1, "3": 37, "4": 32, "5": 2}}, "structure_before_relaxing_made_from_the_r2scan_host": {"lattice_angstrom": [[10.716, 0.198, -0.135], [0.195, 10.856, 0.181], [-0.131, 0.181, 10.721]], "positions_angstrom": {"Hf1": [1.67, 3.96, 5.41], "Hf2": [6.84, 9.04, 3.73], "Hf3": [1.4, 0.49, 5.13], "Hf4": [10.37, 1.7, 2.47], "Hf5": [6.75, 5.89, 2.44], "Hf6": [5.94, 1.47, 8.75], "Hf7": [9.3, 11.17, 10.78], "Hf8": [10.06, 5.91, 7.61], "Hf9": [9.34, 3.9, 4.69], "Hf10": [2.89, 4.46, 9.14], "Hf11": [5.9, 4.32, 7.35], "Hf12": [5.94, 4.17, 10.67], "Hf13": [2.96, 1.64, 7.52], "Hf14": [10.06, 9.2, 4.92], "Hf15": [5.26, 6.97, 9.06], "Hf16": [3.14, 9.58, 9.57], "Hf17": [7.66, 6.71, 5.67], "Hf18": [6.6, 9.41, 0.5], "Hf19": [2.44, 4.19, 1.81], "Hf20": [4.82, 9.37, 6.46], "Hf21": [1.61, 8.99, 2.24], "Hf22": [10.19, 6.52, 2.88], "Hf23": [7.77, 9.19, 8.01], "Hf24": [6.88, 1.93, 2.2], "Hf25": [0.23, 10.12, 8.13], "Hf26": [4.4, 6.13, 4.87], "Hf27": [4.11, 7.13, 1.28], "Hf28": [2.0, 7.46, 6.84], "Hf29": [1.72, 1.21, 0.14], "Hf30": [8.98, 7.84, 10.76], "Hf31": [9.47, 2.66, 7.6], "Hf32": [4.57, 2.64, 4.63], "Hf33": [1.31, 6.86, 10.36], "Hf34": [4.22, 10.75, 2.73], "Hf35": [7.54, 0.67, 5.51], "O36": [5.91, 6.32, 6.53], "O37": [1.08, 9.46, 6.24], "O38": [8.3, 10.36, 4.19], "O39": [10.89, 7.74, 1.1], "O40": [1.42, 5.94, 8.25], "O41": [3.9, 3.96, 0.49], "O42": [8.36, 4.91, 6.44], "O43": [4.77, 8.72, 10.52], "O44": [1.63, 2.27, 1.87], "O45": [2.92, 12.92, 5.52], "O46": [9.86, 4.17, 8.78], "O47": [5.77, 6.01, 0.48], "O48": [3.08, 4.05, 3.8], "O49": [10.38, 2.18, 0.23], "O50": [2.34, 2.45, 9.4], "O51": [8.77, 2.79, 3.06], "O52": [10.02, 6.48, 9.68], "O53": [5.26, 10.09, 4.49], "O54": [4.22, 5.5, 7.98], "O55": [8.57, 6.46, 1.55], "O56": [6.48, 1.84, 4.32], "O57": [3.57, 8.38, 7.98], "O58": [6.67, 10.97, 7.29], "O59": [7.33, 10.84, 9.79], "O60": [0.13, 5.08, 4.43], "O61": [7.0, 8.8, 5.87], "O62": [0.42, 2.4, 4.34], "O63": [8.83, 2.14, 5.75], "O64": [1.35, 4.74, 10.56], "O65": [10.68, 10.97, 4.02], "O66": [6.36, 8.0, 1.96], "O67": [7.37, 2.75, 7.96], "O68": [8.59, 9.35, 1.06], "O69": [3.64, 8.67, 2.54], "O70": [2.53, 3.62, 7.25], "O71": [4.54, 1.8, 2.78], "O72": [8.55, 0.98, 1.52], "O73": [10.65, 4.05, 6.44], "O74": [2.51, 5.83, 5.66], "O75": [3.22, 0.0, 0.67], "O76": [6.55, 5.36, 8.98], "O77": [4.63, 5.95, 2.85], "O78": [8.79, 7.82, 4.11], "O79": [1.26, 8.44, 8.75], "O80": [4.18, 0.38, 8.78], "O81": [0.54, 10.55, 1.32], "O82": [3.32, 10.74, 6.54], "O83": [2.19, -0.24, 3.37], "O84": [8.21, 5.38, 3.88], "O85": [5.37, 4.34, 5.25], "O86": [2.31, 6.24, 1.68], "O87": [6.34, 3.89, 2.11], "O88": [6.27, 7.04, 4.18], "O89": [4.9, 2.24, 6.76], "O90": [5.87, 8.63, 8.04], "O91": [10.81, 4.87, 1.8], "O92": [6.27, 1.91, 0.17], "O93": [0.72, 1.14, 7.0], "O94": [8.09, 4.01, 0.23], "O95": [6.27, 10.57, 2.16], "O96": [10.72, 7.36, 6.23], "O97": [2.37, 8.43, 0.4], "O98": [3.75, 7.97, 5.53], "O99": [9.25, 10.14, 6.7], "O100": [8.51, 7.34, 7.49], "O101": [0.61, 8.02, 3.7], "O102": [9.55, 9.42, 9.36], "O103": [4.92, 3.32, 8.99], "O104": [7.22, 8.08, 9.89], "O105": [3.35, 6.57, 10.04], "O106": [1.63, 10.9, 9.43], "O107": [9.58, 1.03, 8.72], "Lu108": [9.97, 4.2, 0.06]}}, "gap_in_hse06_ev": 5.43, "gap_in_r2scan_ev": 4.33, "levels": [{"charges": "0/−1", "above_valence_edge_in_hse06_ev": 1.32, "below_conduction_edge_in_hse06_ev": 4.12, "above_valence_edge_in_r2scan_ev": 0.62, "notes_on_hse06": ["Here the spin changes on the atoms beside the Lu, and hardly on the Lu itself."]}], "vertical_levels": [{"from_charge": "0", "to_charge": "−1", "above_valence_edge_in_hse06_ev": 2.91, "below_conduction_edge_in_hse06_ev": 2.52}, {"from_charge": "−1", "to_charge": "0", "above_valence_edge_in_hse06_ev": 0.04, "below_conduction_edge_in_hse06_ev": 5.39}], "states_in_hse06": [{"charge": "0", "unpaired_electrons": 1, "carriers": "on or beside the defect", "lowest_of_the_charges_tried_at_fermi_levels": "below 1.32 eV", "formation_energy_in_r2scan_ev": 1.92, "bonds_of_the_added_Lu": "O at 2.11, O at 2.15, O at 2.22, O at 2.26, O at 2.38, O at 2.52, O at 2.54 Å", "atoms_with_most_spin": [{"atom": "O94", "spin": 0.64, "from_the_added_atom_angstrom": 2.2, "bonds": "Hf at 2.13, Lu at 2.22, Hf at 2.37 Å"}, {"atom": "O87", "spin": 0.36, "from_the_added_atom_angstrom": 4.1, "bonds": "Hf at 2.09, Hf at 2.09, Hf at 2.20 Å"}], "unpaired_electrons_tried_in_either_method": [1], "starts": {"HSE06": 3, "r²SCAN": 9}, "largest_force_ev_per_angstrom": 0.017, "relaxed_positions_of_atoms_that_moved_over_0.15_angstrom": {"Hf12": [5.68, 4.11, 10.67], "Hf31": [9.3, 2.78, 7.68], "O46": [9.54, 4.32, 8.85], "O52": [10.06, 6.63, 9.62], "O55": [8.67, 6.24, 1.41], "O60": [0.07, 5.11, 4.58], "O76": [6.47, 5.25, 9.06], "O91": [10.96, 4.85, 1.99], "O92": [6.11, 1.83, 0.12], "O93": [0.89, 1.07, 7.02], "O94": [7.8, 3.59, 0.65], "O103": [4.78, 3.25, 8.95], "Lu108": [9.85, 4.33, 0.22]}}, {"charge": "−1", "unpaired_electrons": 0, "lowest_of_the_charges_tried_at_fermi_levels": "above 1.32 eV", "formation_energy_in_r2scan_ev": 2.54, "correction_included_in_hse06_ev": 0.07, "bonds_of_the_added_Lu": "O at 2.10, O at 2.11, O at 2.18, O at 2.26, O at 2.50, O at 2.57, O at 2.60 Å", "unpaired_electrons_tried_in_either_method": [0], "starts": {"HSE06": 1, "r²SCAN": 7}, "largest_force_ev_per_angstrom": 0.023, "relaxed_positions_of_atoms_that_moved_over_0.15_angstrom": {"Hf12": [5.76, 4.12, 10.68], "Hf24": [6.99, 2.09, 2.05], "Hf31": [9.27, 2.79, 7.67], "O46": [9.58, 4.32, 8.84], "O52": [10.06, 6.63, 9.61], "O55": [8.64, 6.24, 1.42], "O87": [6.1, 3.92, 2.25], "O91": [10.94, 4.86, 1.95], "O92": [6.07, 1.81, 0.14], "O93": [0.92, 1.06, 7.02], "O94": [7.81, 3.56, 0.55], "O106": [1.51, 10.85, 9.56], "Lu108": [9.76, 4.26, 0.22]}}]}